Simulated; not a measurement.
{"formula": "Pr2Mo4O15", "space_group": "P-1", "property": "elastic stiffness", "method": {"name": "r²SCAN, from the stresses under strains of about 1% with the atoms relaxed, at 0 K", "program": "our DFT code", "known_error": "In our tests of r²SCAN on semiconductors and insulators without moments, the bulk modulus was typically 6% from the measured one (167 crystals), and the shear modulus 4%, mostly too high (57)."}, "notes": ["The constants are the independent ones, in Voigt's notation, with x along a and y in the plane of a and b.", "The first three moduli are a polycrystal's, as Hill's means of Reuss's and Voigt's bounds, and they give the sound speeds and the Debye temperature. The hydrostatic bulk modulus is a single crystal's, in the limit of zero pressure. The minimum conductivity is Cahill's estimate of what vibrations alone would carry in the same solid fully disordered, at high temperature, and isn't the crystal's.", "An elastically stable crystal can still have unstable vibrations.", "With 4f held in the core, any softening from those electrons' order or their response to a strain is left out. In our tests on 19 such crystals of trivalent lanthanides, eight of them elements, the bulk modulus was typically 4% from the measured one.", "The remaining notes are on the crystal's structure and ground state.", "Pr is calculated as trivalent, with its 4f electrons held in the core, so their moment and levels are left out. Its PAW file is pslibrary's, regenerated with an added f projector that was set by agreement with VASP.", "Pr's filled 4f level can really lie above the anions' bands, and narrow the gap greatly.", "The gap in r²SCAN is usually too narrow, unless a real 4f level lies inside it."], "structure": {"cell": {"a": 7.326, "b": 7.558, "c": 11.973, "alpha": 88.6, "beta": 82.35, "gamma": 85.54}, "sites": [["Pr", "2i", 0.1794, 0.0964, 0.2232], ["Pr", "2i", 0.2716, 0.6011, 0.7787], ["Mo", "2i", 0.0687, 0.7556, 0.4772], ["Mo", "2i", 0.218, 0.5803, 0.1268], ["Mo", "2i", 0.2704, 0.0832, 0.8726], ["Mo", "2i", 0.4092, 0.3302, 0.4644], ["O", "2i", 0.0679, 0.4101, 0.1811], ["O", "2i", 0.0885, 0.7446, 0.6227], ["O", "2i", 0.1299, 0.9544, 0.4077], ["O", "2i", 0.1477, 0.9153, 0.8157], ["O", "2i", 0.154, 0.7863, 0.191], ["O", "2i", 0.1696, 0.2767, 0.5438], ["O", "2i", 0.2018, 0.5762, 0.4142], ["O", "2i", 0.2007, 0.1062, 0.0173], ["O", "2i", 0.2099, 0.6102, 0.9823], ["O", "2i", 0.2362, 0.2912, 0.8063], ["O", "2i", 0.391, 0.2486, 0.3288], ["O", "2i", 0.4138, 0.5097, 0.5945], ["O", "2i", 0.4429, 0.5038, 0.1478], ["O", "2i", 0.4552, 0.8285, 0.4793], ["O", "2i", 0.4959, -0.0065, 0.1502]], "relaxed_in": "r²SCAN", "starting_structure": "a calculated one from the Materials Project"}, "values": {"bulk_modulus_GPa": 54.0, "shear_modulus_GPa": 20.5, "young_modulus_GPa": 54.6, "poisson_ratio": 0.33, "elastically_stable": true, "elastic_constants_GPa": {"C11": 89.6, "C12": 31.2, "C13": 36.7, "C22": 102, "C23": 40.8, "C33": 108, "C44": 16.9, "C55": 13.7, "C66": 22.6, "C14": -2.4, "C15": 11.4, "C16": -7.8, "C24": 2.3, "C25": 3.4, "C26": -4.6, "C34": 4.9, "C35": -0.7, "C36": -4.5, "C45": 0.2, "C46": 0.5, "C56": 5.3}, "density_g_per_cm3": 4.59, "hydrostatic_bulk_modulus_GPa": 50.5, "bulk_modulus_bounds_GPa": [50.5, 57.5], "shear_modulus_bounds_GPa": [17.6, 23.4], "universal_anisotropy_index": 1.8, "bulk_over_shear_modulus": 2.63, "young_moduli_along_x_y_z_GPa": [59.0, 81.9, 80.8], "linear_compressibilities_along_x_y_z_per_TPa": [9.75, 6.09, 3.92], "longitudinal_sound_speed_km_per_s": 4.21, "transverse_sound_speed_km_per_s": 2.11, "mean_sound_speed_km_per_s": 2.37, "debye_temperature_K": 282, "minimum_lattice_thermal_conductivity_W_per_m_K": 0.75}, "ground_state": {"method": "r²SCAN", "program": "our DFT code", "energy_above_hull_meV_per_atom": 10, "magnetic_order_without_4f_moments": "none"}, "run_times": {"this_property": ["Our DFT code, r²SCAN relaxation in a fixed cell for the elastic constants, 13 runs (42 atoms, 32 k-points): from 47 s (5 steps) to 2.9 min (8 steps) on 16 vCPUs, summing to 18 min."]}}